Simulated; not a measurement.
{"material": "amorphous Hf₀.₉La₀.₁O₁.₉₅ on Si₃Ge", "family": "amorphous insulators on silicon, germanium and other cubic channels", "design": {"channel": "Si3Ge", "host": "Hf", "guest": "La", "share": 0.1, "nitrogen": 0}, "what": "one periodic stack of amorphous Hf₀.₉La₀.₁O₁.₉₅ and Si₃Ge(001), with two interfaces", "formula": "Hf34La4Ge24O90Si64", "method": "A stack is periodic, with two abrupt interfaces on Si₃Ge(001), and has no native oxide, interlayer, hydrogen or fixed charge. The insulator has just enough extra anions to take the electrons of the faces' cut bonds. The channel is an unstrained, ordered cell of eight atoms, and not a random alloy. The insulator was melted and quenched between the faces by the learned potential PET-MAD, with every mass set to 25 u, under restraints that keep the channel whole, its back bonds free of anions, the anions apart and the film unpolarised. Then r²SCAN relaxed it for up to about eight steps at one k-point, with the channel's inner planes held, and lined up the two sides by the potentials at their atoms. The insulator's edges are medians over 6 cells of the glass alone, which PET-MAD quenched and r²SCAN relaxed. They are from PBE0 with 1/ε∞ of exact exchange, in one snapshot of PET-MAD's zero-point and 300 K vibrations. The channel's edges are HSE06's at r²SCAN's lattice, with the valence edge raised as spin–orbit coupling raises r²SCAN's. The code is our DFT code, but for the channel's lattice and spin–orbit shift and the glass's ε∞, which are VASP's.", "check_against_measurements": {"summary": "This method failed its check, against internal photoemission from one group on 12 channels and photoemission from seven groups on silicon. Between channels, a change in the insulator's conduction edge over the channel's valence edge was 0.68 eV off (root mean square), where 0.5 was allowed and predicting no change gives 0.70. A change of insulator was 0.69 eV off for electrons, against 0.64, and 0.87 for holes, against 0.92. Without silica, both were about twice as far off as predicting no change. Against internal photoemission, the conduction edges of insulators other than silica lay 0.5 eV too low on silicon, on average, and 0.5 eV too high on germanium. Barriers for holes were 0.7 eV too high on average, and Al₂O₃'s and HfO₂'s on silicon 0.9 to 2.3 eV too high. Nine of the alloy channels weren't compared, SiGe among them. The channel's gap, which the barrier for electrons subtracts, is unchecked, as are the density, the permittivity and the bonds.", "properties": {}}, "caveats": ["The potential feels no long-range field, and it sets where the ions near the interface end up, and so the interface's dipole. Melting eight pairs again in r²SCAN moved their mean barriers by up to 0.7 eV, and the standard errors leave that out.", "A stack has a gap if r²SCAN gives it over 0.3 eV at its one k-point. The others are averaged in, and the mean is unsound if they are the majority.", "By our own rule, a cell is partly crystallised if its cations' strongest Bragg peak is over half a perfect crystal's. Glassy ones have 0.15 to 0.4 of it, and some lie between.", "The hybrid's gaps of these glasses can miss those of real films by about 2 eV either way. Silica's is 9.9 eV against a measured 8.9 (Afanas'ev and Stesmans, 2000)."], "against_photoemission": "This very pair wasn't compared. In the check's HfO₂ on Si, the insulator's conduction edge over the channel's valence edge is 0.65 eV below the median of 3 series of measurements (whose values span 0.1 eV), and the barrier for holes is 1.12 eV above the median of 6 series of measurements (whose values span 0.6 eV). In the check's Hf₀.₉Si₀.₁O₂ on Si, the insulator's conduction edge over the channel's valence edge is 0.25 eV below one group's measured value, and the barrier for holes is 0.63 eV above one group's measured value. This design may miss by another amount.", "this_stack": {"electron_barrier_ev": 2.107, "hole_barrier_ev": 3.054, "r2scan_gap_at_one_k_point_ev": 1.196}, "mean_of_all_stacks": {"electron_barrier_ev": 1.855, "hole_barrier_ev": 3.307, "percent_with_a_gap": 100.0}, "partly_crystallised": false, "strongest_bragg_peak_of_the_cations": 0.355, "mean_atom_of_the_channel_faces": {"bonds_to_insulator_anions": 2.0, "bonds_to_insulator_cations": 0.0, "bonds_along_the_face": 0.0, "share_with_under_four_bonds": 0.0}, "largest_force_left_ev_angstrom": 0.129, "quench_ps": 13.8, "structure_from_learned_potential": {"lattice_angstrom": [[10.99, 0.0, 0.0], [0.0, 10.99, 0.0], [0.0, 0.0, 29.916]], "sites_fractional": [["Si", 0.0018, 0.9564, 0.4631], ["Si", 0.267, 0.2836, 0.4644], ["Si", 0.9647, 0.4775, 0.4606], ["Si", 0.2793, 0.7702, 0.4533], ["Si", 0.4785, 0.9837, 0.4585], ["Si", 0.7854, 0.2476, 0.4697], ["Si", 0.4916, 0.4716, 0.4609], ["Si", 0.781, 0.7686, 0.4594], ["Ge", 0.1203, 0.3772, 0.4164], ["Si", 0.372, 0.133, 0.4176], ["Ge", 0.1276, 0.8628, 0.4095], ["Si", 0.3909, 0.6208, 0.4145], ["Ge", 0.6303, 0.3499, 0.4194], ["Si", 0.8951, 0.1169, 0.4206], ["Ge", 0.6294, 0.8756, 0.4168], ["Si", 0.8735, 0.6223, 0.4129], ["Si", 0.0016, 0.2467, 0.3694], ["Ge", 0.2503, 0.0054, 0.368], ["Si", 0.9966, 0.7428, 0.3658], ["Ge", 0.2519, 0.503, 0.3687], ["Si", 0.4979, 0.2466, 0.3686], ["Ge", 0.7566, 0.0053, 0.3703], ["Si", 0.5056, 0.7516, 0.368], ["Ge", 0.7435, 0.4939, 0.3692], ["Si", 0.1236, 0.1264, 0.3214], ["Si", 0.3764, 0.3736, 0.3214], ["Si", 0.1236, 0.6264, 0.3214], ["Si", 0.3764, 0.8736, 0.3214], ["Si", 0.6236, 0.1264, 0.3214], ["Si", 0.8764, 0.3736, 0.3214], ["Si", 0.6236, 0.6264, 0.3214], ["Si", 0.8764, 0.8736, 0.3214], ["Si", 0.9986, 0.0014, 0.2765], ["Si", 0.2514, 0.2486, 0.2765], ["Si", 0.9986, 0.5014, 0.2765], ["Si", 0.2514, 0.7486, 0.2765], ["Si", 0.4986, 0.0014, 0.2765], ["Si", 0.7514, 0.2486, 0.2765], ["Si", 0.4986, 0.5014, 0.2765], ["Si", 0.7514, 0.7486, 0.2765], ["Ge", 0.1236, 0.3736, 0.2306], ["Si", 0.3764, 0.1264, 0.2306], ["Ge", 0.1236, 0.8736, 0.2306], ["Si", 0.3764, 0.6264, 0.2306], ["Ge", 0.6236, 0.3736, 0.2306], ["Si", 0.8764, 0.1264, 0.2306], ["Ge", 0.6236, 0.8736, 0.2306], ["Si", 0.8764, 0.6264, 0.2306], ["Si", 0.9986, 0.2486, 0.1837], ["Ge", 0.2514, 0.0014, 0.1837], ["Si", 0.9986, 0.7486, 0.1837], ["Ge", 0.2514, 0.5014, 0.1837], ["Si", 0.4986, 0.2486, 0.1837], ["Ge", 0.7514, 0.0014, 0.1837], ["Si", 0.4986, 0.7486, 0.1837], ["Ge", 0.7514, 0.5014, 0.1837], ["Si", 0.1236, 0.1264, 0.1378], ["Si", 0.3764, 0.3736, 0.1378], ["Si", 0.1236, 0.6264, 0.1378], ["Si", 0.3764, 0.8736, 0.1378], ["Si", 0.6236, 0.1264, 0.1378], ["Si", 0.8764, 0.3736, 0.1378], ["Si", 0.6236, 0.6264, 0.1378], ["Si", 0.8764, 0.8736, 0.1378], ["Si", 0.9986, 0.9982, 0.0924], ["Si", 0.2541, 0.2477, 0.0909], ["Si", 0.0032, 0.4946, 0.0921], ["Si", 0.2595, 0.7437, 0.0921], ["Si", 0.4972, 0.9991, 0.0943], ["Si", 0.7635, 0.2423, 0.0928], ["Si", 0.5045, 0.4957, 0.0923], ["Si", 0.754, 0.7494, 0.0922], ["Ge", 0.121, 0.3631, 0.0429], ["Si", 0.3846, 0.1228, 0.0463], ["Ge", 0.1263, 0.8687, 0.0499], ["Si", 0.3852, 0.6183, 0.0442], ["Ge", 0.6406, 0.3703, 0.0495], ["Si", 0.8847, 0.1223, 0.0426], ["Ge", 0.6133, 0.8693, 0.0484], ["Si", 0.8896, 0.6298, 0.0483], ["Si", 0.0275, 0.2166, 0.9925], ["Ge", 0.2372, 0.0071, 0.0026], ["Si", 0.0356, 0.7252, 0.002], ["Ge", 0.2441, 0.5043, 0.9982], ["Si", 0.5329, 0.2307, 0.0053], ["Ge", 0.7271, 0.0095, 0.0016], ["Si", 0.5229, 0.725, 0.9976], ["Ge", 0.7474, 0.523, 0.0027], ["O", 0.0365, 0.5615, 0.9017], ["Hf", 0.1398, 0.7504, 0.8078], ["O", 0.2493, 0.0457, 0.5782], ["Hf", 0.7883, 0.419, 0.7809], ["La", 0.4575, 0.5893, 0.8235], ["Hf", 0.3766, 0.1432, 0.7399], ["Hf", 0.4152, 0.7299, 0.6189], ["O", 0.1198, 0.6876, 0.7439], ["O", 0.5676, 0.6899, 0.5865], ["O", 0.5515, 0.4305, 0.6568], ["Hf", 0.1987, 0.4954, 0.8828], ["O", 0.7441, 0.9098, 0.684], ["O", 0.9659, 0.475, 0.7585], ["O", 0.3631, 0.9359, 0.8587], ["O", 0.5837, 0.7703, 0.8495], ["Hf", 0.1777, 0.4202, 0.766], ["Hf", 0.6676, 0.5965, 0.5487], ["La", 0.3442, 0.7836, 0.7258], ["O", 0.0749, 0.9094, 0.6109], ["O", 0.1272, 0.925, 0.787], ["O", 0.8577, 0.3898, 0.8502], ["O", 0.8828, 0.0318, 0.7594], ["O", 0.324, 0.7513, 0.8], ["Hf", 0.9802, 0.5974, 0.6094], ["O", 0.1027, 0.4334, 0.6018], ["O", 0.691, 0.5786, 0.6895], ["O", 0.6537, 0.1516, 0.6822], ["O", 0.3206, 0.6425, 0.8859], ["O", 0.925, 0.4826, 0.6643], ["O", 0.3241, 0.348, 0.6245], ["Hf", 0.4428, 0.0238, 0.5695], ["O", 0.7994, 0.4759, 0.9506], ["O", 0.817, 0.1433, 0.8868], ["Hf", 0.8006, 0.1763, 0.7226], ["Hf", 0.6724, 0.7456, 0.715], ["O", 0.0816, 0.9601, 0.509], ["O", 0.1355, 0.1207, 0.98], ["O", 0.3797, 0.6092, 0.6753], ["O", 0.7973, 0.5331, 0.5911], ["O", 0.3666, 0.3947, 0.4759], ["O", 0.2086, 0.2365, 0.7753], ["Hf", 0.5075, 0.4858, 0.7196], ["Hf", 0.7543, 0.1601, 0.586], ["O", 0.1526, 0.4053, 0.6978], ["Hf", 0.7396, 0.4282, 0.6491], ["O", 0.6044, 0.43, 0.7705], ["O", 0.1333, 0.3193, 0.8736], ["O", 0.9719, 0.2661, 0.9467], ["Hf", 0.2454, 0.5076, 0.6491], ["O", 0.0378, 0.9725, 0.6922], ["Hf", 0.5732, 0.9902, 0.6706], ["O", 0.6582, 0.8538, 0.7761], ["O", 0.8831, 0.8701, 0.4728], ["O", 0.3434, 0.4815, 0.755], ["O", 0.4515, 0.1961, 0.8981], ["O", 0.2064, 0.2724, 0.515], ["O", 0.3621, 0.8507, 0.5689], ["O", 0.836, 0.7078, 0.7475], ["O", 0.4168, 0.1026, 0.8021], ["Hf", 0.9608, 0.2643, 0.8794], ["O", 0.2764, 0.9279, 0.9542], ["O", 0.0143, 0.5302, 0.5068], ["O", 0.4779, 0.9887, 0.7289], ["Hf", 0.9751, 0.7231, 0.8962], ["O", 0.5516, 0.5124, 0.5082], ["O", 0.6444, 0.2996, 0.6038], ["O", 0.9752, 0.7873, 0.9589], ["La", 0.207, 0.5346, 0.5294], ["O", 0.9018, 0.7233, 0.6514], ["Hf", 0.0692, 0.069, 0.7556], ["La", 0.2792, 0.1602, 0.8552], ["Hf", 0.6315, 0.1422, 0.8989], ["Hf", 0.736, 0.4933, 0.8891], ["O", 0.5723, 0.9661, 0.8934], ["O", 0.808, 0.8976, 0.8535], ["O", 0.7862, 0.6859, 0.8939], ["O", 0.5115, 0.0267, 0.5087], ["O", 0.4878, 0.7792, 0.9475], ["O", 0.1437, 0.6324, 0.9862], ["Hf", 0.7739, 0.7462, 0.8152], ["Hf", 0.5286, 0.9466, 0.8245], ["O", 0.1384, 0.8033, 0.878], ["O", 0.3088, 0.5979, 0.5927], ["O", 0.643, 0.0891, 0.8305], ["O", 0.9812, 0.2084, 0.7117], ["O", 0.6437, 0.3269, 0.8971], ["O", 0.4101, 0.0811, 0.6478], ["Hf", 0.6524, 0.8115, 0.9128], ["O", 0.8639, 0.3738, 0.474], ["O", 0.4685, 0.3335, 0.9761], ["O", 0.5332, 0.8055, 0.6688], ["O", 0.4403, 0.2863, 0.7074], ["O", 0.6432, 0.6446, 0.9834], ["O", 0.0027, 0.1363, 0.8291], ["O", 0.747, 0.923, 0.9529], ["O", 0.6063, 0.038, 0.6005], ["Hf", 0.9133, 0.9063, 0.6504], ["O", 0.3731, 0.8802, 0.4647], ["O", 0.8545, 0.0247, 0.6072], ["O", 0.7401, 0.7076, 0.5065], ["O", 0.2922, 0.8504, 0.6532], ["O", 0.2877, 0.4545, 0.9436], ["O", 0.7663, 0.1938, 0.52], ["O", 0.3569, 0.3994, 0.8578], ["Hf", 0.2405, 0.2328, 0.5798], ["O", 0.1076, 0.6239, 0.6588], ["Hf", 0.1955, 0.0047, 0.6506], ["Hf", 0.8276, 0.0597, 0.8245], ["Hf", 0.3111, 0.8189, 0.9034], ["O", 0.6239, 0.1353, 0.9751], ["O", 0.2233, 0.7331, 0.5017], ["Hf", 0.464, 0.3825, 0.9117], ["O", 0.7319, 0.5661, 0.821], ["O", 0.0784, 0.6998, 0.5682], ["O", 0.8618, 0.2745, 0.6266], ["O", 0.5244, 0.6637, 0.746], ["O", 0.7738, 0.3549, 0.7119], ["O", 0.7869, 0.2345, 0.7852], ["O", 0.1294, 0.1842, 0.6318], ["Hf", 0.1673, 0.8593, 0.5551], ["Hf", 0.9743, 0.6168, 0.7146], ["O", 0.2302, 0.0591, 0.7159], ["Hf", 0.0199, 0.3146, 0.6585], ["Hf", 0.4869, 0.2632, 0.6386], ["O", 0.4208, 0.2066, 0.5715], ["O", 0.5586, 0.5369, 0.8942], ["O", 0.1693, 0.5433, 0.8174], ["O", 0.959, 0.7225, 0.8267]]}, "structure_after_r2scan": {"lattice_angstrom": [[10.99, 0.0, 0.0], [0.0, 10.99, 0.0], [0.0, 0.0, 29.916]], "sites_fractional": [["Si", 0.9924, 0.9627, 0.4603], ["Si", 0.2567, 0.2901, 0.4619], ["Si", 0.9575, 0.4835, 0.459], ["Si", 0.2734, 0.7758, 0.4525], ["Si", 0.4708, 0.9899, 0.4571], ["Si", 0.777, 0.2554, 0.4669], ["Si", 0.4815, 0.4761, 0.4594], ["Si", 0.7731, 0.7747, 0.4579], ["Ge", 0.1127, 0.3827, 0.4145], ["Si", 0.3653, 0.1375, 0.4167], ["Ge", 0.122, 0.8667, 0.4087], ["Si", 0.3849, 0.6252, 0.414], ["Ge", 0.6227, 0.3551, 0.4189], ["Si", 0.8883, 0.1224, 0.4197], ["Ge", 0.6232, 0.8818, 0.4161], ["Si", 0.8668, 0.6271, 0.4124], ["Si", 0.9991, 0.247, 0.3683], ["Ge", 0.2493, 0.0056, 0.3671], ["Si", 0.9948, 0.7424, 0.3653], ["Ge", 0.251, 0.5037, 0.3677], ["Si", 0.496, 0.2466, 0.368], ["Ge", 0.7556, 0.0061, 0.3693], ["Si", 0.5041, 0.7524, 0.3676], ["Ge", 0.742, 0.4945, 0.3686], ["Si", 0.1236, 0.1264, 0.3214], ["Si", 0.3764, 0.3736, 0.3214], ["Si", 0.1236, 0.6264, 0.3214], ["Si", 0.3764, 0.8736, 0.3214], ["Si", 0.6236, 0.1264, 0.3214], ["Si", 0.8764, 0.3736, 0.3214], ["Si", 0.6236, 0.6264, 0.3214], ["Si", 0.8764, 0.8736, 0.3214], ["Si", 0.9986, 0.0014, 0.2765], ["Si", 0.2514, 0.2486, 0.2765], ["Si", 0.9986, 0.5014, 0.2765], ["Si", 0.2514, 0.7486, 0.2765], ["Si", 0.4986, 0.0014, 0.2765], ["Si", 0.7514, 0.2486, 0.2765], ["Si", 0.4986, 0.5014, 0.2765], ["Si", 0.7514, 0.7486, 0.2765], ["Ge", 0.1236, 0.3736, 0.2306], ["Si", 0.3764, 0.1264, 0.2306], ["Ge", 0.1236, 0.8736, 0.2306], ["Si", 0.3764, 0.6264, 0.2306], ["Ge", 0.6236, 0.3736, 0.2306], ["Si", 0.8764, 0.1264, 0.2306], ["Ge", 0.6236, 0.8736, 0.2306], ["Si", 0.8764, 0.6264, 0.2306], ["Si", 0.9986, 0.2486, 0.1837], ["Ge", 0.2514, 0.0014, 0.1837], ["Si", 0.9986, 0.7486, 0.1837], ["Ge", 0.2514, 0.5014, 0.1837], ["Si", 0.4986, 0.2486, 0.1837], ["Ge", 0.7514, 0.0014, 0.1837], ["Si", 0.4986, 0.7486, 0.1837], ["Ge", 0.7514, 0.5014, 0.1837], ["Si", 0.1236, 0.1264, 0.1378], ["Si", 0.3764, 0.3736, 0.1378], ["Si", 0.1236, 0.6264, 0.1378], ["Si", 0.3764, 0.8736, 0.1378], ["Si", 0.6236, 0.1264, 0.1378], ["Si", 0.8764, 0.3736, 0.1378], ["Si", 0.6236, 0.6264, 0.1378], ["Si", 0.8764, 0.8736, 0.1378], ["Si", 0.9958, 0.0006, 0.0923], ["Si", 0.2509, 0.2505, 0.0908], ["Si", 0.0004, 0.4972, 0.0919], ["Si", 0.2555, 0.7472, 0.0923], ["Si", 0.4948, 0.0014, 0.0941], ["Si", 0.7599, 0.2458, 0.0925], ["Si", 0.5023, 0.4978, 0.0922], ["Si", 0.7516, 0.752, 0.0922], ["Ge", 0.1176, 0.3671, 0.0421], ["Si", 0.3807, 0.126, 0.0461], ["Ge", 0.1232, 0.8726, 0.0494], ["Si", 0.3805, 0.6219, 0.0448], ["Ge", 0.6373, 0.3742, 0.0485], ["Si", 0.8795, 0.125, 0.042], ["Ge", 0.6119, 0.8732, 0.048], ["Si", 0.8851, 0.632, 0.0478], ["Si", 0.0209, 0.2214, 0.9926], ["Ge", 0.2319, 0.0133, 0.0027], ["Si", 0.0296, 0.7302, 0.002], ["Ge", 0.2383, 0.512, 0.9986], ["Si", 0.5255, 0.2373, 0.0049], ["Ge", 0.7214, 0.0144, 0.0003], ["Si", 0.5179, 0.729, 0.999], ["Ge", 0.7437, 0.5269, 0.0017], ["O", 0.0249, 0.5806, 0.9009], ["Hf", 0.1186, 0.7616, 0.8049], ["O", 0.2303, 0.0581, 0.5756], ["Hf", 0.7687, 0.4349, 0.7793], ["La", 0.4434, 0.6038, 0.8216], ["Hf", 0.3555, 0.1611, 0.7376], ["Hf", 0.3967, 0.7454, 0.6171], ["O", 0.1012, 0.6945, 0.7416], ["O", 0.5477, 0.703, 0.584], ["O", 0.5311, 0.4477, 0.6535], ["Hf", 0.1847, 0.5093, 0.882], ["O", 0.7247, 0.9226, 0.6812], ["O", 0.9426, 0.4909, 0.7559], ["O", 0.3473, 0.9539, 0.8577], ["O", 0.5682, 0.7851, 0.8488], ["Hf", 0.1607, 0.4385, 0.7636], ["Hf", 0.6494, 0.6096, 0.5467], ["La", 0.3281, 0.8042, 0.7243], ["O", 0.0544, 0.9245, 0.6081], ["O", 0.1053, 0.9347, 0.7819], ["O", 0.8415, 0.4037, 0.849], ["O", 0.8633, 0.0497, 0.7571], ["O", 0.3039, 0.766, 0.7986], ["Hf", 0.9607, 0.6098, 0.6055], ["O", 0.0809, 0.4501, 0.5996], ["O", 0.6709, 0.5949, 0.6866], ["O", 0.6377, 0.1653, 0.6801], ["O", 0.3037, 0.6578, 0.8846], ["O", 0.9044, 0.4967, 0.6618], ["O", 0.3027, 0.3659, 0.6196], ["Hf", 0.4254, 0.0387, 0.567], ["O", 0.7924, 0.4876, 0.948], ["O", 0.8019, 0.1585, 0.8857], ["Hf", 0.7829, 0.1943, 0.7203], ["Hf", 0.653, 0.7617, 0.7126], ["O", 0.0705, 0.9727, 0.5066], ["O", 0.1295, 0.1263, 0.9801], ["O", 0.3582, 0.6243, 0.6736], ["O", 0.7776, 0.5452, 0.5888], ["O", 0.3564, 0.3999, 0.4744], ["O", 0.1956, 0.2553, 0.773], ["Hf", 0.4884, 0.5025, 0.7166], ["Hf", 0.736, 0.174, 0.5832], ["O", 0.1331, 0.4227, 0.6955], ["Hf", 0.7197, 0.4425, 0.6466], ["O", 0.5842, 0.4476, 0.7681], ["O", 0.1178, 0.3349, 0.873], ["O", 0.9646, 0.2702, 0.9465], ["Hf", 0.2243, 0.5242, 0.6464], ["O", 0.0155, 0.9887, 0.6893], ["Hf", 0.5556, 0.0073, 0.6674], ["O", 0.6357, 0.8683, 0.7741], ["O", 0.8765, 0.8743, 0.4716], ["O", 0.3262, 0.4962, 0.7533], ["O", 0.4383, 0.2109, 0.896], ["O", 0.1898, 0.282, 0.5117], ["O", 0.3468, 0.8656, 0.5674], ["O", 0.8164, 0.7229, 0.7452], ["O", 0.402, 0.1155, 0.7988], ["Hf", 0.9452, 0.2787, 0.879], ["O", 0.2644, 0.9348, 0.9531], ["O", 0.0029, 0.5383, 0.5058], ["O", 0.4527, 0.0068, 0.7234], ["Hf", 0.9585, 0.7395, 0.8954], ["O", 0.5389, 0.5187, 0.507], ["O", 0.6246, 0.3121, 0.6017], ["O", 0.9685, 0.7941, 0.9592], ["La", 0.1945, 0.5449, 0.5272], ["O", 0.8817, 0.7372, 0.6479], ["Hf", 0.0489, 0.0825, 0.7523], ["La", 0.2677, 0.1814, 0.8526], ["Hf", 0.6174, 0.1562, 0.8987], ["Hf", 0.7204, 0.5076, 0.8879], ["O", 0.5579, 0.9786, 0.8935], ["O", 0.7955, 0.9147, 0.8483], ["O", 0.7709, 0.7018, 0.8927], ["O", 0.5005, 0.0372, 0.5072], ["O", 0.4794, 0.7868, 0.95], ["O", 0.1373, 0.6379, 0.9857], ["Hf", 0.7567, 0.7615, 0.813], ["Hf", 0.5126, 0.9619, 0.8248], ["O", 0.1193, 0.8226, 0.875], ["O", 0.2874, 0.6162, 0.5908], ["O", 0.6258, 0.1049, 0.8306], ["O", 0.9637, 0.2259, 0.7094], ["O", 0.6304, 0.3414, 0.8976], ["O", 0.3918, 0.0981, 0.6429], ["Hf", 0.6335, 0.8222, 0.9128], ["O", 0.8592, 0.3783, 0.4729], ["O", 0.4586, 0.3369, 0.9749], ["O", 0.5132, 0.8221, 0.6662], ["O", 0.4198, 0.3018, 0.7035], ["O", 0.6348, 0.6454, 0.984], ["O", 0.9859, 0.1549, 0.8276], ["O", 0.7387, 0.9304, 0.9508], ["O", 0.5877, 0.0532, 0.5981], ["Hf", 0.8937, 0.9196, 0.6472], ["O", 0.3699, 0.8827, 0.4643], ["O", 0.8339, 0.0377, 0.6041], ["O", 0.7262, 0.718, 0.505], ["O", 0.2708, 0.8659, 0.6511], ["O", 0.2784, 0.4663, 0.9426], ["O", 0.7511, 0.2041, 0.5173], ["O", 0.3437, 0.4146, 0.8567], ["Hf", 0.2211, 0.2432, 0.5762], ["O", 0.086, 0.6386, 0.6556], ["Hf", 0.1741, 0.0195, 0.6477], ["Hf", 0.8107, 0.0798, 0.8225], ["Hf", 0.2893, 0.8337, 0.9003], ["O", 0.6168, 0.1419, 0.9743], ["O", 0.2133, 0.7439, 0.5009], ["Hf", 0.4501, 0.3964, 0.9114], ["O", 0.7113, 0.5811, 0.8199], ["O", 0.0585, 0.7149, 0.5656], ["O", 0.8423, 0.2875, 0.625], ["O", 0.5049, 0.6795, 0.7435], ["O", 0.7524, 0.3716, 0.7101], ["O", 0.766, 0.2508, 0.7833], ["O", 0.1107, 0.1998, 0.629], ["Hf", 0.151, 0.8709, 0.5531], ["Hf", 0.9536, 0.6306, 0.7112], ["O", 0.2095, 0.0767, 0.7128], ["Hf", 0.0014, 0.33, 0.6557], ["Hf", 0.4642, 0.2813, 0.6347], ["O", 0.4006, 0.2213, 0.5673], ["O", 0.5433, 0.5513, 0.8935], ["O", 0.1519, 0.5566, 0.8165], ["O", 0.9413, 0.7324, 0.8253]]}, "definitions": "The barrier for holes is the channel's valence edge less the insulator's, and that for electrons is the insulator's conduction edge less the channel's. By our own rule, the glass's valence edge passes over one filled level for every 20 anions, which in oxides usually puts it 0.2 to 0.7 eV under the highest, and with nitrogen can put it further. Its conduction edge passes over up to as many empty levels that are spread over fewer than ten atoms.", "run_times": ["r²SCAN and HSE06 on the channel's crystal in our DFT code (8 atoms): 120 s on 16 vCPUs (Intel Xeon).", "melt, quench and vibrations of the glass with PET-MAD, 6 runs (106 atoms): 1,339 to 1,938 s each on 4 vCPUs (AMD EPYC).", "r²SCAN relaxation of the glass in our DFT code, 6 runs (106 atoms): 173 to 441 s each on 16 vCPUs (AMD EPYC, Intel Xeon).", "levels of the glass in our DFT code, once with HSE06 and twice with dielectric-dependent PBE0, 6 runs (106 atoms): 516 to 2,639 s each on 16 vCPUs (AMD EPYC, Intel Xeon).", "melt and quench of the insulator on the channel with PET-MAD, 10 runs (216 atoms): 539 to 1,127 s each on 16 vCPUs (AMD EPYC, Intel Xeon).", "r²SCAN relaxation of the stack in our DFT code, 10 runs (216 atoms): 195 to 488 s each on 16 vCPUs (AMD EPYC, Intel Xeon)."]}